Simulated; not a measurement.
{"formula": "LaZn3As3", "space_group": "P6_3/mmc", "property": "electric field gradients and quadrupole couplings", "method": {"name": "r²SCAN", "program": "dft", "known_error": "In our tests on 74 crystals, 83 quadrupole couplings of various elements lay typically 10% from the measured ones, and within 25% four times in five, though small ones can be far off."}, "notes": ["The gradients are for atoms at rest. Vzz is the tensor's principal value of largest size. A coupling is the size of eQVzz/h, for the isotope's tabulated quadrupole moment Q (Stone, IAEA, INDC(NDS)-0833, 2021). A site's number counts its element's sites in the structure's order."], "caution": "The crystal's structure or ground state is in some doubt; see the notes after the results.", "values": {"sites": {"La": {"Vzz_1e21_V_per_m2": 3.26, "asymmetry": 0.0, "isotope": "139La", "quadrupole_coupling_size_MHz": 16.2, "highest_NQR_line_MHz": 3.48}, "Zn1": {"Vzz_1e21_V_per_m2": 13.1, "asymmetry": 0.0, "isotope": "67Zn", "quadrupole_coupling_size_MHz": 38.6, "highest_NQR_line_MHz": 11.6}, "Zn2": {"Vzz_1e21_V_per_m2": -0.89, "asymmetry": 0.0, "isotope": "67Zn", "quadrupole_coupling_size_MHz": 2.63, "highest_NQR_line_MHz": 0.788}, "As1": {"Vzz_1e21_V_per_m2": 6.57, "asymmetry": 0.0, "Vzz_axis": "along c (towards a neighbouring Zn)", "isotope": "75As", "quadrupole_coupling_size_MHz": 49.4, "highest_NQR_line_MHz": 24.7}, "As2": {"Vzz_1e21_V_per_m2": -5.71, "asymmetry": 0.0, "Vzz_axis": "along c", "isotope": "75As", "quadrupole_coupling_size_MHz": 42.9, "highest_NQR_line_MHz": 21.5}}}, "structure": {"cell": {"a": 4.186, "c": 20.756}, "sites": [["La", "2a", 0, 0, 0], ["Zn", "2c", "1/3", "2/3", 0.25], ["Zn", "4f", "1/3", "2/3", 0.6303], ["As", "2d", "1/3", "2/3", 0.75], ["As", "4f", "1/3", "2/3", 0.0891]], "relaxed_in": "r²SCAN", "starting_structure": "a guess, made by putting other elements into another crystal's structure, and relaxing or resizing it with learned potentials"}, "ground_state": {"method": "r²SCAN", "program": "dft", "energy_above_hull_meV_per_atom": 11, "magnetic_order": "none"}, "notes_on_the_results": {"notes": ["By Löwdin's projections, As1's p orbital along the axis of Vzz holds 1.54 electrons, and the two across it 1.57 each on average; As2's p orbital along the axis of Vzz holds 1.47 electrons, and the two across it 1.43 each on average. These counts move charge from anions to cations, so they compare only between sites with like neighbours, and to about 0.03 electron. In our tests an imbalance of under 0.2 electron followed the gradient poorly.", "The remaining notes are on the crystal's structure and ground state.", "The crystal lies 11 meV per atom above another structure of this formula, one built by analogy with a form of PuZn₃As₃, in space group R-3.", "Another structure of this formula, a measured one (COD 4326722) in space group Pnma, lies 8 meV per atom below the crystal.", "In r²SCAN, a gap as narrow as this crystal's is often half the real one, or less."]}, "run_times": {"this_property": ["r²SCAN single point with electric field gradients (14 atoms, 162 k-points): 19 s on 4 vCPUs (AMD EPYC).", "r²SCAN single point (14 atoms, 162 k-points): 35 s on 4 vCPUs (AMD EPYC).", "Together these used 3.6 vCPU-minutes."]}}